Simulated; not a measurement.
{"formula": "Y2Rh2O7", "space_group": "Fd-3m", "property": "electric field gradients and quadrupole couplings", "method": {"name": "r²SCAN", "program": "dft", "known_error": "In our tests on 74 crystals, none a known magnet or with a U, 83 quadrupole couplings lay typically 10% from the measured ones, but small ones can be far off, and in four salts with nearly degenerate d orbitals Fe's Mössbauer splittings were mostly 1.6 to 3 times too large."}, "notes": ["The gradients are for atoms at rest. Vzz is the tensor's principal value of largest size. A coupling is the size of eQVzz/h, for the isotope's tabulated quadrupole moment Q (Stone, IAEA, INDC(NDS)-0833, 2021). A site's number counts its element's sites in the structure's order.", "The gradients are those of the magnetic state, whose order, uneven filling of the orbitals or slight distortion can give a site a gradient or an asymmetry that the structure's symmetry forbids. Where it makes a site's atoms differ, the largest is given. An NQR line leaves out the hyperfine field of that order, which would split it.", "The remaining notes are on the crystal's structure and ground state.", "Without a U, r²SCAN can turn an insulating oxide or halide with moments into a metal.", "r²SCAN can give a metal moments that are too large, or that the real one lacks, and can choose the wrong order."], "caution": "Some of these results are doubtful; see the notes after them.", "values": {"sites": {"Y": {"Vzz_1e21_V_per_m2": -12.3, "asymmetry": 0.0}, "Rh": {"Vzz_1e21_V_per_m2": -7.55, "asymmetry": 0.0}, "O1": {"Vzz_1e21_V_per_m2": 0.0}, "O2": {"Vzz_1e21_V_per_m2": 7.54, "asymmetry": 0.61, "Vzz_axis": "along ⟨110⟩", "isotope": "17O", "quadrupole_coupling_size_MHz": 4.66, "highest_NQR_line_MHz": 1.32}}}, "structure": {"origin_choice": 2, "cell": {"a": 10.116}, "sites": [["Y", "16c", 0, 0, 0], ["Rh", "16d", 0.5, 0.5, 0.5], ["O", "8a", 0.125, 0.125, 0.125], ["O", "48f", 0.4145, 0.125, 0.125]], "relaxed_in": "r²SCAN", "starting_structure": "a calculated one from the Alexandria database"}, "ground_state": {"method": "r²SCAN", "program": "dft", "energy_above_hull_meV_per_atom": 0, "magnetic_order": "ferromagnetic"}, "notes_on_the_results": {"notes": ["By Löwdin's projections, O2's p orbital along the axis of Vzz holds 1.52 electrons, and the two across it 1.70 each on average. These counts move charge from anions to cations, so they compare only between sites with like neighbours, and to about 0.03 electron. In our tests an imbalance of under 0.2 electron followed the gradient poorly.", "At Y and Rh, a coarser mesh of k-points may change the gradient by up to a quarter, or by 0.04 × 10²¹ V/m² where it is small.", "The remaining notes are on the crystal's structure and ground state.", "The Rh ions lie on a symmetry axis and, by a rough count from the net moment, may have their d level partly filled, and no run started from a Jahn–Teller distortion that alternates from ion to ion. So r²SCAN could have missed a gap that needs such a distortion, or an order of the orbitals or charges.", "The ground state leaves out spin–orbit coupling, which is strong on Rh, and can change or remove the moments, and with them the order and any gap."]}, "run_times": {"this_property": ["r²SCAN single point with electric field gradients, 2 runs (22 atoms, spin-polarised): 13 s (9×9×9 k-mesh) and 15 s (7×7×7 k-mesh) on 16 vCPUs.", "r²SCAN single point (22 atoms, 8×8×8 k-mesh, spin-polarised): 14 s on 16 vCPUs (AMD EPYC).", "Together these used 11 vCPU-minutes."]}}